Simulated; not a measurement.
{"material": "ZrN on β-Ga₂O₃(100)", "family": "contacts to zinc oxide and gallium oxide", "design": {"semiconductor": "beta-Ga2O3", "face": "(100)", "contact": "ZrN"}, "name": "ZrN on β-Ga₂O₃(100)", "semiconductor": "beta-Ga2O3", "semiconductor_face": "(100)", "contact": "ZrN", "contact_structure": "rock salt", "contact_space_group": "Fm-3m", "spin": "none, so any magnetic order is left out", "terminating_element": null, "segregated_element": null, "method": "Periodic cells of alternating semiconductor and contact, each with two interfaces and its own orientation of the contact, which takes the strain. The learned potential PET-MAD chose each cell's endings and arrangement. The DFT code then relaxed all but the semiconductor's middle in r²SCAN (PAW, 480 eV). A barrier joins r²SCAN's Fermi level to the bulk's HSE06 band edges through the electrostatic potential in that middle. It and the interface energy are means of the cell's two interfaces. The interface energy is against the bulk semiconductor and the strained contact, whose strain energy is the learned potential's, at the chemical potentials given, which are in the middle of any range that is left free, and against the pure element for any added atoms. That with no reservoir has each cell at the potentials that favour it least, of those that the two crystals allow. A relaxation has settled once its forces are under 0.12 eV/Å and the next step promises under 0.03 eV, or once they are under 0.35 eV/Å and two steps have gained under 0.03 eV.", "check_against_measurements": {"summary": "This method failed its comparison with measurements on such contacts. Against published electron barriers of 28 contacts on ZnO and β-Ga₂O₃, it was 0.57 eV off (root mean square), and 0.28 eV too low on average. The difference between two contacts was 0.75 eV off, which is worse than the 0.25 eV of predicting none, as it makes barriers vary with the metal far more than measured ones do. Compounds and interface energies are unchecked. That comparison came before the search was made to favour stoichiometric faces, and a rerun of most of its cases was still worse than predicting none. The calculated gaps of ZnO and β-Ga₂O₃ are only 2.50 and 4.19 eV, against a measured 3.35 (as quoted in Allen's thesis, University of Canterbury, 2008) and 4.88 (as quoted by Mock et al., Physical Review B 96, 245205, 2017), so hole barriers are probably too low. So these values are this method's, and aren't known to be a real contact's.", "properties": {}}, "notes": ["every interface is clean and at 0 K; the search lets the outer 3 to 4 Å of each crystal mix, which for a reactive metal can take up most or all of the contact, as that may be only 11 Å thick", "the search is short and can miss the lowest arrangement, and the barriers have no image lowering or band bending", "the k-mesh is shifted to leave out the zone's centre, so states at a band's very edge aren't sampled; a negative barrier means that the Fermi level lies in the band, and its size is rough", "in choosing the cells, any more or less O than a stoichiometric face has was priced at whichever end of the semiconductor's range of chemical potentials favours it least"], "caution": "Some of these results are doubtful; see the notes after them.", "electron_barrier_eV": 0.14, "hole_barrier_eV": 4.04, "hse06_band_gap_eV": 4.19, "interface_energy_J_per_m2": -0.97, "interface_energy_with_no_reservoir_J_per_m2": 1.74, "values_are": "means over the cells", "cells_without_a_result": 0, "barrier_standard_error_eV": 0.27, "barrier_standard_error_is": "from the 0.27 eV by which such a contact's cells usually scatter", "chemical_potentials_against_the_elements_eV": {"Ga": -2.61, "O": -1.74, "Zr": -1.94, "N": -1.94}, "cells": [{"contact_face": "(111)", "contact_strains_percent": [3.4, -6.3], "area_angstrom2": 35.3, "formula": "Ga35N20O56Zr23", "electron_barrier_eV": 0.14, "hole_barrier_eV": 4.04, "interface_energy_J_per_m2": -0.97, "rough_electron_barriers_at_the_semiconductors_upper_and_lower_faces_from_the_field_in_its_middle_eV": [0.3, -0.01], "k_mesh": [6, 4, 1], "largest_force_eV_per_angstrom": 0.058, "relaxation_settled": true, "thickest_mixed_layer_angstrom": 1.5, "contact_atoms": 43, "contact_atoms_over_3.6_angstrom_from_the_semiconductors": 26, "structure_from_the_learned_potential": {"lattice_angstrom": [[0.0, 5.808, 0.0], [-6.077, 0.0, 0.0], [-1.528, 2.473, 42.992]], "species": ["Zr", "Zr", "Zr", "Zr", "N", "N", "N", "N", "Zr", "Zr", "Zr", "Zr", "O", "O", "Ga", "Ga", "Zr", "O", "O", "O", "O", "O", "O", "Ga", "Ga", "Ga", "Ga", "O", "O", "O", "O", "Ga", "Ga", "Ga", "Ga", "O", "O", "O", "O", "O", "O", "O", "O", "Ga", "Ga", "Ga", "Ga", "O", "O", "O", "O", "Ga", "Ga", "Ga", "Ga", "O", "O", "O", "O", "O", "O", "O", "O", "Ga", "Ga", "Ga", "Ga", "O", "O", "O", "O", "Ga", "Ga", "Ga", "Ga", "O", "O", "O", "O", "O", "O", "O", "O", "Ga", "Ga", "Ga", "Ga", "O", "O", "O", "O", "Ga", "Ga", "Ga", "Ga", "O", "O", "O", "O", "O", "O", "O", "O", "Ga", "Zr", "Zr", "N", "N", "N", "N", "Zr", "Zr", "Zr", "Zr", "N", "N", "N", "N", "Zr", "Zr", "Zr", "Zr", "N", "N", "N", "N", "Zr", "Zr", "Zr", "Zr", "N", "N", "N", "N"], "cartesian_positions_angstrom": [[-6.07, 4.981, -18.5], [-3.044, 4.982, -18.5], [-1.518, 2.078, -18.485], [-4.557, 2.088, -18.467], [-6.051, 1.063, -17.172], [-3.06, 1.063, -17.171], [-1.517, 3.996, -17.158], [-4.554, 4.023, -17.14], [-1.519, 0.178, -15.89], [-0.011, 2.988, -15.818], [-3.023, 2.991, -15.822], [-4.56, 0.137, -15.725], [-2.978, 4.828, -14.7], [-0.06, 4.826, -14.701], [-1.518, 1.5, -13.47], [-4.554, 1.843, -13.279], [-1.518, 4.422, -13.248], [-2.938, 2.85, -12.824], [-0.096, 2.849, -12.828], [-4.557, 1.503, -11.197], [-1.516, 4.368, -11.082], [-4.556, 4.143, -10.96], [-1.518, 1.694, -10.891], [-3.055, 2.9, -10.819], [-6.06, 2.901, -10.82], [-4.555, -0.047, -10.083], [-1.516, 0.088, -9.972], [-6.043, 0.059, -9.023], [-3.066, 0.058, -9.024], [-6.068, 2.905, -8.919], [-3.046, 2.904, -8.918], [-1.519, 2.926, -7.861], [-4.557, 2.933, -7.842], [-6.07, 5.754, -7.041], [-3.044, 5.754, -7.042], [-1.518, 4.554, -7.044], [-4.556, 4.546, -7.002], [-1.518, 1.339, -6.918], [-4.556, 1.344, -6.898], [-3.034, 0.151, -5.076], [-0.003, 0.151, -5.076], [-3.038, 2.77, -4.931], [0.0, 2.77, -4.931], [-1.519, 1.561, -4.864], [-4.557, 1.561, -4.864], [-3.038, 4.38, -4.054], [0.0, 4.38, -4.054], [-1.519, 4.423, -3.02], [-4.557, 4.423, -3.02], [-1.519, 1.426, -2.931], [-4.557, 1.426, -2.931], [0.0, 1.469, -1.897], [-3.038, 1.469, -1.897], [-1.519, 4.288, -1.087], [-4.557, 4.288, -1.087], [0.0, 3.079, -1.02], [-3.038, 3.079, -1.02], [0.0, 5.69, -0.913], [-3.038, 5.69, -0.913], [-1.519, 4.504, 0.913], [-4.557, 4.504, 0.913], [-1.519, 1.308, 1.02], [-4.557, 1.308, 1.02], [0.0, 0.099, 1.087], [-3.038, 0.099, 1.087], [-1.519, 2.918, 1.897], [-4.557, 2.918, 1.897], [0.0, 2.961, 2.931], [-3.038, 2.961, 2.931], [0.0, 5.772, 3.02], [-3.038, 5.772, 3.02], [-4.557, 0.006, 4.054], [-1.519, 0.006, 4.054], [0.0, 2.826, 4.864], [-3.038, 2.826, 4.864], [-4.557, 1.616, 4.931], [-1.519, 1.616, 4.931], [-4.562, 4.234, 5.062], [-1.515, 4.234, 5.063], [-3.038, 3.048, 6.887], [-0.0, 3.044, 6.903], [-3.039, 5.658, 6.989], [-0.001, 5.649, 7.026], [-1.524, 4.449, 7.032], [-4.555, 4.449, 7.032], [-3.037, 1.463, 7.839], [0.001, 1.462, 7.866], [-4.544, 1.486, 8.917], [-1.531, 1.487, 8.917], [-1.539, 4.328, 8.999], [-4.539, 4.328, 8.999], [-6.077, 4.395, 9.969], [-3.039, 4.333, 10.036], [-4.564, 1.379, 10.822], [-1.514, 1.378, 10.822], [-6.077, 0.177, 10.904], [-3.039, 2.739, 10.997], [-6.077, 2.802, 11.006], [-3.038, 0.096, 11.074], [-1.628, 1.566, 12.871], [-4.449, 1.566, 12.87], [-4.406, 4.283, 12.959], [-1.671, 4.283, 12.96], [-3.039, 2.926, 13.058], [-0.002, 3.123, 13.15], [-3.041, 5.834, 13.504], [-3.042, 2.849, 15.23], [-0.006, 2.896, 15.243], [-4.462, 5.752, 15.296], [-1.627, 5.753, 15.298], [-0.007, 4.778, 16.272], [-4.554, 1.789, 16.277], [-1.532, 1.79, 16.28], [-3.045, 4.632, 16.435], [-1.498, 3.79, 17.763], [-3.044, 0.928, 17.772], [-4.589, 3.79, 17.763], [-0.005, 0.883, 17.719], [-4.568, 5.721, 19.136], [-0.007, 2.807, 19.121], [-1.524, 5.721, 19.136], [-3.046, 2.796, 19.136], [-0.006, 4.682, 20.445], [-1.525, 1.786, 20.45], [-3.044, 4.687, 20.445], [-4.563, 1.786, 20.45], [-3.046, 0.769, 21.786], [-4.565, 3.677, 21.791], [-0.007, 0.768, 21.785], [-1.526, 3.677, 21.791], [-4.563, 5.572, 23.161], [-0.006, 2.668, 23.159], [-1.527, 5.572, 23.16], [-3.044, 2.663, 23.158]]}, "structure_relaxed_in_r2scan": {"lattice_angstrom": [[0.0, 5.808, 0.0], [-6.077, 0.0, 0.0], [-1.522, 2.509, 42.979]], "species": ["Zr", "Zr", "Zr", "Zr", "N", "N", "N", "N", "Zr", "Zr", "Zr", "Zr", "O", "O", "Ga", "Ga", "Zr", "O", "O", "O", "O", "O", "O", "Ga", "Ga", "Ga", "Ga", "O", "O", "O", "O", "Ga", "Ga", "Ga", "Ga", "O", "O", "O", "O", "O", "O", "O", "O", "Ga", "Ga", "Ga", "Ga", "O", "O", "O", "O", "Ga", "Ga", "Ga", "Ga", "O", "O", "O", "O", "O", "O", "O", "O", "Ga", "Ga", "Ga", "Ga", "O", "O", "O", "O", "Ga", "Ga", "Ga", "Ga", "O", "O", "O", "O", "O", "O", "O", "O", "Ga", "Ga", "Ga", "Ga", "O", "O", "O", "O", "Ga", "Ga", "Ga", "Ga", "O", "O", "O", "O", "O", "O", "O", "O", "Ga", "Zr", "Zr", "N", "N", "N", "N", "Zr", "Zr", "Zr", "Zr", "N", "N", "N", "N", "Zr", "Zr", "Zr", "Zr", "N", "N", "N", "N", "Zr", "Zr", "Zr", "Zr", "N", "N", "N", "N"], "cartesian_positions_angstrom": [[-6.07, 5.01, -18.54], [-3.044, 5.01, -18.54], [-1.519, 2.069, -18.536], [-4.557, 2.071, -18.53], [-6.038, 1.068, -17.248], [-3.076, 1.068, -17.248], [-1.519, 3.992, -17.256], [-4.557, 4.029, -17.219], [-1.519, 0.202, -15.974], [-0.036, 3.004, -15.904], [-3.001, 3.005, -15.904], [-4.557, 0.211, -15.762], [-2.966, 4.818, -14.775], [-0.072, 4.818, -14.774], [-1.518, 1.541, -13.52], [-4.557, 1.697, -13.276], [-1.519, 4.406, -13.312], [-2.949, 2.838, -12.811], [-0.089, 2.838, -12.812], [-4.557, 1.536, -11.069], [-1.519, 4.362, -11.072], [-4.557, 4.164, -10.889], [-1.519, 1.705, -10.813], [-3.056, 2.909, -10.826], [-6.058, 2.909, -10.827], [-4.557, -0.027, -10.028], [-1.519, 0.077, -9.978], [-6.064, 0.044, -8.97], [-3.05, 0.044, -8.97], [-6.069, 2.92, -8.886], [-3.044, 2.92, -8.886], [-1.518, 2.927, -7.857], [-4.557, 2.94, -7.841], [-6.074, 5.743, -7.032], [-3.039, 5.743, -7.032], [-1.518, 4.535, -6.968], [-4.556, 4.538, -6.943], [-1.518, 1.339, -6.877], [-4.556, 1.346, -6.869], [-3.036, 0.162, -5.036], [-0.003, 0.162, -5.036], [-3.038, 2.77, -4.931], [0.0, 2.77, -4.931], [-1.519, 1.561, -4.864], [-4.557, 1.561, -4.864], [-3.038, 4.38, -4.054], [0.0, 4.38, -4.054], [-1.519, 4.423, -3.02], [-4.557, 4.423, -3.02], [-1.519, 1.426, -2.931], [-4.557, 1.426, -2.931], [0.0, 1.469, -1.897], [-3.038, 1.469, -1.897], [-1.519, 4.288, -1.087], [-4.557, 4.288, -1.087], [0.0, 3.079, -1.02], [-3.038, 3.079, -1.02], [0.0, 5.69, -0.913], [-3.038, 5.69, -0.913], [-1.519, 4.504, 0.913], [-4.557, 4.504, 0.913], [-1.519, 1.308, 1.02], [-4.557, 1.308, 1.02], [0.0, 0.099, 1.087], [-3.038, 0.099, 1.087], [-1.519, 2.918, 1.897], [-4.557, 2.918, 1.897], [0.0, 2.961, 2.931], [-3.038, 2.961, 2.931], [0.0, 5.772, 3.02], [-3.038, 5.772, 3.02], [-4.557, 0.006, 4.054], [-1.519, 0.006, 4.054], [0.0, 2.826, 4.864], [-3.038, 2.826, 4.864], [-4.557, 1.616, 4.931], [-1.519, 1.616, 4.931], [-4.561, 4.225, 5.032], [-1.516, 4.225, 5.032], [-3.039, 3.049, 6.863], [-0.001, 3.044, 6.875], [-3.039, 5.664, 6.948], [-0.001, 5.657, 6.972], [-1.523, 4.452, 7.034], [-4.555, 4.452, 7.034], [-3.04, 1.46, 7.844], [-0.001, 1.456, 7.867], [-4.549, 1.484, 8.89], [-1.53, 1.484, 8.89], [-1.534, 4.334, 8.968], [-4.544, 4.334, 8.968], [-6.078, 4.392, 9.971], [-3.04, 4.335, 10.026], [-4.56, 1.393, 10.836], [-1.519, 1.394, 10.837], [-6.078, 0.187, 10.861], [-3.04, 2.732, 10.935], [-6.077, 2.799, 10.966], [-3.039, 0.107, 11.01], [-1.626, 1.562, 12.832], [-4.452, 1.563, 12.832], [-4.4, 4.276, 12.937], [-1.679, 4.276, 12.938], [-3.039, 2.92, 13.119], [-0.001, 3.133, 13.167], [-3.04, 5.827, 13.52], [-3.041, 2.797, 15.174], [-0.002, 2.876, 15.223], [-4.454, 5.725, 15.267], [-1.627, 5.726, 15.267], [-0.003, 4.753, 16.264], [-4.552, 1.769, 16.268], [-1.53, 1.769, 16.269], [-3.041, 4.639, 16.444], [-1.498, 3.756, 17.698], [-3.041, 0.907, 17.714], [-4.584, 3.756, 17.698], [-0.003, 0.839, 17.655], [-4.565, 5.696, 19.106], [-0.003, 2.788, 19.084], [-1.518, 5.696, 19.106], [-3.041, 2.774, 19.109], [-0.003, 4.674, 20.398], [-1.515, 1.777, 20.404], [-3.041, 4.685, 20.4], [-4.567, 1.777, 20.404], [-3.041, 0.763, 21.706], [-4.56, 3.672, 21.707], [-0.003, 0.766, 21.698], [-1.522, 3.672, 21.707], [-4.565, 5.595, 23.09], [-0.003, 2.673, 23.086], [-1.518, 5.595, 23.09], [-3.041, 2.678, 23.085]]}}], "notes_on_the_results": {"notes": ["in cell 1 one or more of the contact's atoms have at least four O neighbours, as in their oxide, which the mixed layer's thickness can miss; the barrier is that of this reacted interface", "in cell 1 the two interfaces together hold much more O than the semiconductor's formula gives, as the search could add and remove atoms; a real contact with less O to draw on could have another barrier", "at electron barriers under 0.31 eV the Fermi level is inside r²SCAN's own conduction band, whose electrons may hold the barrier up", "a negative interface energy may mean that the two crystals gain by reacting, or may come from where a free chemical potential was put in its range. The barrier is that of the arrangements found, and another search could give a different one", "the search could add or remove atoms at the chemical potentials given, as if from a reservoir, and the interface energy includes what that gained; had the two crystals been their only source, with pure elements left over, the same cells would give 1.74 J/m², or less if those elements reacted in turn", "the valence edge is the highest level on the k-mesh, without spin–orbit coupling, so the gap and the hole barrier may be a little over this method's converged values"]}, "run_times": ["structure search with the learned potential PET-MAD, 2 runs (134 to 137 atoms): 635 to 690 s each on 16 vCPUs (AMD EPYC).", "r²SCAN relaxation (134 atoms): 154 s on 16 vCPUs (Intel Xeon).", "r²SCAN single point (134 atoms): 417 s on 16 vCPUs (AMD EPYC)."]}